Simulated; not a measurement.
{"fragment": "CCHCHCHCCHCHC", "formula": "C8H5", "covered_by": "N*, 4 in the cell, or 4.0 a nm²", "face": "Rh(111)", "about": "Part of a network of reactions for the thermal atomic layer deposition of Rh on itself. The slab was cut from the crystal at rev-vdW-DF2's lattice (a = 3.811 Å), and is 6.6 Å thick, with its lowest 50% of atoms held. In rev-vdW-DF2's tests of this slab with Cl, CO and an adatom, a finer k-mesh than the energies' moved an energy of adsorption by up to 0.01 eV (0.6%), a wider cell (where the site was the same) by 0.04 eV (2.1%), and more held layers by 0.06 eV (3.0%), where the percentages are of those energies' mean size. The clean slab has no moment in rev-vdW-DF2, but r²SCAN+rVV10 has a magnetic state that is 3 meV an atom lower, which isn't used.", "method": "Plane-wave PAW DFT in our DFT code. rev-vdW-DF2 made the structures and vibrations, from starts that learned potentials proposed, and r²SCAN+rVV10, optB88-vdW and RPBE are single points on those structures. optB88-vdW is close kin to rev-vdW-DF2, so their agreement shows little. RPBE has no dispersion, so it binds large fragments too weakly, to the slab and to each other. A star marks what is adsorbed. Energies are electronic, with no zero-point energy unless they say so. PET-MAD ran with D3 dispersion. The slab is Rh64, with its lowest 32 atoms held, in a cell of 1.01 nm² by 22.5 Å, with a dipole correction. Its k-mesh is 2×2 shifted for structures and 3×3 shifted for energies, which are extrapolated from a Gaussian smearing of 0.2 eV. Each energy had a search for lower electronic states. rev-vdW-DF2's also tested for a magnet, and the other methods have spin only where it found one. In a bond or a structure the slab's atoms are marked (s) and the layer's (l), and z is from the slab's highest atom under the layer alone. Atoms count as bonded within 1.22 times the sum of their covalent radii plus 0.1 Å, and hollows of different stacking aren't told apart. Wavenumbers are with the slab held still, so by the reduced mass the stretch of a bond to one of its atoms is too low, by up to about half where that atom is much the lighter. The layer is held still too, so the stretch of a heavy atom's bond to one of its light atoms can be several times too low. The layer's copies are spectators, and whatever the equation names is added to them. Every structure has that same count, which stay whole on the slab but are arranged anew, and its energy is taken against the layer alone, as its own search arranged it, which needn't be the lowest way. What is added can squeeze the spectators into the rest of a small cell, which can cost more than on a wide face at this coverage. Only a metal atom that is added, bare or in a complex, may bond to spectators, and not if one of its ligands is their like. Any other bond to one counts as another species, and so as another step. Whether such a layer would form, or last at a process's temperature, isn't tested here.", "the_layer_alone_in_rev-vdW-DF2": {"copies_by_their_bonds": {"N to 3 Rh": 4}}, "known_errors": ["Against 9 binding energies of H, O and small molecules on Ru, Rh and Ir, derived from measurements, the mean absolute error was 0.33 eV (29% of the mean size) in rev-vdW-DF2, 0.49 (43%) in r²SCAN+rVV10, 0.33 (29%) in optB88-vdW and 0.29 (25%) in RPBE. In rev-vdW-DF2, all of them were too strong. RPBE's error is mostly that of NH₃ and two alkanes, which it binds too weakly or not at all. In rev-vdW-DF2, 7 differences between them of over 0.2 eV (0.61 on average) were 25% off, and 100% had the right sign. So rev-vdW-DF2 missed our pass mark (0.2 eV and 25%, with differences under 50% off and 85% right in sign). Trends between faces are barely tested. No measured case had a halogen, a precursor or a large ligand, or was on Mo or a compound.", "That check is of clean faces. Among spectators only two values were checked, water's binding among O on Ru and CO's barrier to burning among O on Rh (with 0.44 of a layer, against the measured 0.5), and the mean absolute error was 0.18 eV (20% of the mean size) in rev-vdW-DF2, 0.33 (37%) in r²SCAN+rVV10, 0.18 (21%) in optB88-vdW and 0.27 (30%) in RPBE. These are too few for a pass.", "A lower arrangement may exist. A fragment that is no step's reactant has seldom had such a start.", "Of 161 random states and tops on covered faces, a search twice as long from another seed found one lower by over 0.1 eV for 29 (18%), by 1.12 eV at most, and only a higher one for 25. It found one for 1 of the 2 that had none.", "In 14 random cases with no spin in the narrower cells, VASP's r²SCAN+rVV10 gave the saddles' heights over their two ends within 0.008 eV of this program's on average (1.0% of their mean size), and 0.04 eV at worst."], "search": "The learned potential PET-MAD relaxed 56 starts, and then 32 changes to the lowest. Some were set aside, as it broke up (5 starts); it bonded to a spectator (2 starts). Another learned potential relaxed the lowest again. DFT relaxed 6 of the proposed structures. The given state is from one that was taken from the path of a step.", "reaction": "8 CH4(g) → CCHCHCHCCHCHC* + 13.5 H2(g)", "its_energy_eV": {"covered": {"rev-vdW-DF2": 8.4, "r²SCAN+rVV10": 9.23, "optB88-vdW": 8.63, "RPBE": 11.44, "range": "3.04 eV, 32% of their mean size (0.83 eV without RPBE)", "signs": "agree"}, "clean": {"rev-vdW-DF2": 7.41, "r²SCAN+rVV10": 8.14, "optB88-vdW": 7.66, "RPBE": 10.43}}, "rise_from_the_clean_face_eV": {"rev-vdW-DF2": 1.0, "r²SCAN+rVV10": 1.09, "optB88-vdW": 0.97, "RPBE": 1.01, "range": "0.12 eV, 12% of their mean size (0.12 eV without RPBE)", "signs": "agree"}, "in_rev-vdW-DF2": {"bonded": "C to 3 Rh (×2); C to 1 Rh (×5); C to 2 Rh", "bonded_on_the_clean_face": "C to 3 Rh (×2); C to 1 Rh (×5); C to 2 Rh", "bonds_to_the_slab_Å": {"C1–Rh(s)": [1.93, 1.98, 2.01], "C2–Rh(s)": [2.21], "C4–Rh(s)": [2.35], "C6–Rh(s)": [2.07, 2.09], "C7–Rh(s)": [2.17], "C9–Rh(s)": [2.43], "C11–Rh(s)": [2.2], "C13–Rh(s)": [1.97, 1.97, 2.0]}, "own_bonds_Å": {"C1–C2": 1.43, "C2–C4": 1.45, "C4–C6": 1.43, "C6–C7": 1.44, "C7–C9": 1.42, "C9–C11": 1.45, "C11–C13": 1.42}, "bader_charge_e": -0.65, "bader_charges_e": {"C1": -0.3, "C2": -0.04, "C4": -0.04, "C6": -0.18, "C7": -0.06, "C9": -0.05, "C11": -0.04, "C13": -0.31}, "work_function_eV": {"the_layer_alone": 5.8, "with_it": 4.69}, "wavenumbers_cm-1": "142 192 202 272 322 353 397 429 447 472 487 533 550 576 583 712 764 778 785 809 846 905 937 993 1061 1122 1154 1166 1178 1306 1326 1342 1393 1420 3022 3052 3054 3079 3084", "to_the_nearest_spectators_Å": ["C1–N(l) 3.22", "C13–N(l) 3.30", "C11–N(l) 3.48"], "structure_Å": "C1 0.00 0.00 1.25; C2 -1.17 -0.20 2.05; H3 -1.35 -1.09 2.66; C4 -1.94 1.02 2.20; H5 -2.75 1.09 2.93; C6 -1.31 2.17 1.64; C7 -1.38 3.54 2.11; H8 -2.28 3.87 2.63; C9 -0.21 4.34 2.24; H10 -0.33 5.31 2.72; C11 1.16 3.88 2.05; H12 1.94 4.39 2.62; C13 1.44 2.71 1.29; Rh(s) 1.46 -0.68 0.18; Rh(s) 0.12 1.72 0.22; Rh(s) -1.28 -0.66 -0.12; Rh(s) -2.60 1.71 0.06; Rh(s) -1.23 4.17 0.05; Rh(s) 1.49 4.14 -0.10; Rh(s) 2.84 1.82 0.23; N(l) 2.83 -1.53 1.25; N(l) 4.30 1.06 1.24; N(l) 1.48 7.20 1.06"}, "run_times": ["a search for a fragment's layers with the learned potential PET-MAD (84 atoms): 974 s on 16 vCPUs (AMD EPYC).", "anneals by molecular dynamics, and relaxations with a learned potential, and not DFT (68 atoms): 95 s on one shared H100.", "relaxations with a learned potential, and not DFT, 2 runs (68 to 81 atoms): 1 to 2 s each on one shared H100.", "rev-vdW-DF2 relaxation of a slab in our DFT code, 11 runs (68 to 81 atoms): 28 to 415 s each on 16 vCPUs (AMD EPYC, Intel Xeon).", "rev-vdW-DF2 single point on a slab in our DFT code, with a search for lower electronic states, 3 runs (68 to 81 atoms): 59 to 252 s each on 16 vCPUs (AMD EPYC, Intel Xeon).", "a search for a fragment's poses with the learned potential PET-MAD (77 atoms): 469 s on 16 vCPUs (AMD EPYC).", "a search for a fragment's poses among spectators with the learned potential PET-MAD (81 atoms): 437 s on 16 vCPUs (Intel Xeon).", "r²SCAN+rVV10 single point on a slab in our DFT code, with a search for lower electronic states, 2 runs (68 to 81 atoms): 112 to 214 s each on 16 vCPUs (AMD EPYC).", "optB88-vdW single point on a slab in our DFT code, with a search for lower electronic states, 2 runs (68 to 81 atoms): 33 to 80 s each on 16 vCPUs (AMD EPYC).", "RPBE single point on a slab in our DFT code, with a search for lower electronic states, 2 runs (68 to 81 atoms): 34 to 65 s each on 16 vCPUs (AMD EPYC, Intel Xeon).", "rev-vdW-DF2 force constants of an adsorbate by finite differences in our DFT code, 3 runs (81 atoms): 380 to 713 s each on 16 vCPUs (AMD EPYC, Intel Xeon)."]}